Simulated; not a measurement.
{"formula": "CrFe6Al5", "space_group": "Cmmm", "property": "altermagnetism and spin splitting", "method": {"name": "r²SCAN", "program": "dft", "known_error": "Its classing of a given order agreed with a second analysis for all 137 antiferromagnets in our tests, so it is as sure as the calculated order and structure."}, "notes": ["The remaining notes are on the crystal's structure and ground state.", "r²SCAN puts the magnetic metals Cr, Fe and Co too low in energy beside many of their compounds, so one that has been made can seem unstable, most of all where that element is among its competing phases.", "r²SCAN can give a metal moments that are too large, or that the real one lacks, and can choose the wrong order."], "structure": {"cell": {"a": 4.207, "b": 12.78, "c": 5.562}, "sites": [["Cr", "2a", 0, 0, 0], ["Fe", "4l", 0, 0.5, 0.2567], ["Fe", "8n", 0, 0.1665, 0.2461], ["Al", "2d", 0, 0, 0.5], ["Al", "4i", 0, 0.3375, 0], ["Al", "4j", 0, 0.3309, 0.5]], "relaxed_in": "r²SCAN", "starting_structure": "a calculated one from the Alexandria database"}, "values": {"is_altermagnet": false, "largest_spin_moment_within_a_sphere_μB": 2.29}, "ground_state": {"method": "r²SCAN", "program": "dft", "energy_above_hull_meV_per_atom": 126, "magnetic_order": "antiferromagnetic"}, "notes_on_the_results": {"notes": ["In the calculated order, spins are opposed in all of the Cr–Fe1 pairs at 2.54 Å and in none of the Fe1–Fe1 pairs at 2.71 Å. An element's sites are numbered as they come in the structure. The real crystal's pattern can be another.", "It isn't an altermagnet, since a translation takes one spin's atoms to the other's, which makes the two spins' bands the same at every k-point. None of the orders that were searched is one."]}}